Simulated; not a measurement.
{"formula": "Mn2ZrF8·6H2O", "space_group": "C2/c", "property": "electric field gradients and quadrupole couplings", "method": {"name": "r²SCAN+U+rVV10 (U = 1.7 eV on Mn)", "program": "dft", "known_error": "In our tests on 74 crystals, none a known magnet or with a U, 83 quadrupole couplings lay typically 10% from the measured ones, but small ones can be far off, and in four salts with nearly degenerate d orbitals Fe's Mössbauer splittings were mostly 1.6 to 3 times too large."}, "notes": ["The gradients are for atoms at rest. Vzz is the tensor's principal value of largest size. A coupling is the size of eQVzz/h, for the isotope's tabulated quadrupole moment Q (Stone, IAEA, INDC(NDS)-0833, 2021). A site's number counts its element's sites in the structure's order.", "The gradients are those of the magnetic state, whose order, uneven filling of the orbitals or slight distortion can give a site a gradient or an asymmetry that the structure's symmetry forbids. Where it makes a site's atoms differ, the largest is given. An NQR line leaves out the hyperfine field of that order, which would split it.", "Our tests had no ²H. Where water or a CH₃, NH₃ or NH₄ group turns, a measured coupling is an average, and can be far smaller.", "The remaining notes are on the crystal's structure and ground state.", "In our tests on five chlorides and bromides, the gap in r²SCAN with a U was up to 1.5 eV too narrow. We have tested no fluoride, whose gap may be several eV too narrow.", "r²SCAN+U+rVV10 can choose the wrong magnetic order, or give one to a crystal that really has none."], "caution": "Some of these results are doubtful; see the notes after them.", "values": {"sites": {"Mn": {"Vzz_1e21_V_per_m2": -4.16, "asymmetry": 0.91, "Vzz_axis": "towards a neighbouring O", "isotope": "55Mn", "quadrupole_coupling_size_MHz": 33.2, "highest_NQR_line_MHz": 8.91}, "Zr": {"Vzz_1e21_V_per_m2": 5.63, "asymmetry": 0.29, "isotope": "91Zr", "quadrupole_coupling_size_MHz": 24.0, "highest_NQR_line_MHz": 7.08}, "O1": {"Vzz_1e21_V_per_m2": -11.5, "asymmetry": 0.85, "isotope": "17O", "quadrupole_coupling_size_MHz": 7.13, "highest_NQR_line_MHz": 1.93}, "O2": {"Vzz_1e21_V_per_m2": -13.5, "asymmetry": 0.65, "isotope": "17O", "quadrupole_coupling_size_MHz": 8.37, "highest_NQR_line_MHz": 2.35}, "O3": {"Vzz_1e21_V_per_m2": -12.1, "asymmetry": 0.79, "isotope": "17O", "quadrupole_coupling_size_MHz": 7.48, "highest_NQR_line_MHz": 2.05}, "H1": {"Vzz_1e21_V_per_m2": 3.24, "asymmetry": 0.11, "isotope": "2H", "quadrupole_coupling_size_MHz": 0.224, "highest_NQR_line_MHz": 0.174}, "H2": {"Vzz_1e21_V_per_m2": 3.27, "asymmetry": 0.11, "isotope": "2H", "quadrupole_coupling_size_MHz": 0.226, "highest_NQR_line_MHz": 0.176}, "H3": {"Vzz_1e21_V_per_m2": 3.27, "asymmetry": 0.12, "isotope": "2H", "quadrupole_coupling_size_MHz": 0.226, "highest_NQR_line_MHz": 0.177}, "H4": {"Vzz_1e21_V_per_m2": 3.36, "asymmetry": 0.11, "isotope": "2H", "quadrupole_coupling_size_MHz": 0.232, "highest_NQR_line_MHz": 0.18}, "H5": {"Vzz_1e21_V_per_m2": 3.26, "asymmetry": 0.11, "isotope": "2H", "quadrupole_coupling_size_MHz": 0.225, "highest_NQR_line_MHz": 0.175}, "H6": {"Vzz_1e21_V_per_m2": 3.33, "asymmetry": 0.14, "isotope": "2H", "quadrupole_coupling_size_MHz": 0.23, "highest_NQR_line_MHz": 0.18}, "F1": {"Vzz_1e21_V_per_m2": -4.28, "asymmetry": 0.84}, "F2": {"Vzz_1e21_V_per_m2": -5.83, "asymmetry": 0.96}, "F3": {"Vzz_1e21_V_per_m2": 4.85, "asymmetry": 0.92}, "F4": {"Vzz_1e21_V_per_m2": -3.95, "asymmetry": 0.98}}}, "structure": {"cell": {"a": 11.174, "b": 8.061, "c": 12.487, "beta": 111.44}, "sites": [["Mn", "8f", 0.1784, 0.1101, 0.2131], ["Zr", "4e", 0, 0.7652, 0.25], ["O", "8f", 0.0384, 0.2996, 0.1075], ["O", "8f", 0.1868, 0.2231, 0.3678], ["O", "8f", 0.2001, 0.0222, 0.0572], ["H", "8f", 0.0495, 0.3104, 0.0332], ["H", "8f", 0.0624, 0.4075, 0.1463], ["H", "8f", 0.1073, 0.2397, 0.3829], ["H", "8f", 0.1297, 0.0267, 0.982], ["H", "8f", 0.2256, 0.4202, 0.9503], ["H", "8f", 0.2365, 0.325, 0.396], ["F", "8f", 0.0042, 0.0285, 0.8565], ["F", "8f", 0.0883, 0.3202, 0.9189], ["F", "8f", 0.1155, 0.4316, 0.7299], ["F", "8f", 0.1906, 0.1447, 0.7892]], "relaxed_in": "r²SCAN+U+rVV10 (U = 1.7 eV on Mn)", "starting_structure": "a calculated one from the Materials Project"}, "ground_state": {"method": "r²SCAN+U+rVV10", "program": "dft", "energy_above_hull_meV_per_atom": 0, "magnetic_order": "antiferromagnetic"}, "notes_on_the_results": {"notes": ["By Löwdin's projections, Mn's d orbitals hold 5.18 electrons, and dxy + dx²−y² − (dxz + dyz)/2 − dz² is −0.01, with z along the axis of Vzz. These counts move charge from anions to cations, so they compare only between sites with like neighbours, and to about 0.03 electron. A positive imbalance makes Vzz more positive, but uneven p orbitals, which aren't counted, often outweigh it.", "Where the asymmetry is near 1, Vzz's sign and axis say little."]}, "run_times": {"this_property": ["r²SCAN+U+rVV10 single point with electric field gradients (58 atoms, 72 k-points, spin-polarised): 2.1 min on 16 vCPUs (AMD EPYC).", "r²SCAN+U+rVV10 single point (58 atoms, 72 k-points, spin-polarised): 2.1 min on 16 vCPUs (AMD EPYC).", "Together these used 69 vCPU-minutes."]}}